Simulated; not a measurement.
{"formula": "Cs2AuPS4", "space_group": "Pbcm", "property": "refractive index and optical absorption", "method": {"name": "r²SCAN+rVV10 by independent particles, moved to HSE06's gap, without excitons, local fields, phonons or spin–orbit coupling", "program": "dft", "known_error": "In our tests on 54 crystals with direct gaps over 1.2 eV, it missed the refractive index measured below the gap by 3% on average, while Abbe numbers were about a quarter too high, and absorption near the edge was often only half the measured."}, "notes": ["Local fields, which are strong in a molecule or a molecular ion, would lower the index most along its bonds, and can halve the birefringence. If p, d or f levels of Au form a band edge, spin–orbit coupling mixes them, which can brighten a weak or forbidden transition, though not one that parity forbids, and can shrink the spread between polarisations.", "The onsets share the error of HSE06's gap. In our tests on 150 semiconductors to which it gave 1 to 4 eV, HSE06 missed the measured gap by 0.3 eV on average, and was up to about 1 eV too narrow in ionic ones.", "Coordinates of k are in the reciprocal axes of the conventional cell.", "The remaining notes are on the crystal's structure and ground state.", "The gap in r²SCAN+rVV10 is typically 20 to 30% too narrow, by our tests."], "caution": "Some of these results are doubtful; see the notes after them.", "values": {"refractive_index_at_long_wavelengths": 2.07, "electronic_permittivity": 4.29, "refractive_index_at_589_nm": 2.15, "refractive_index_at_589_nm_by_polarisation": {"along a": 2.03, "along b": 2.27, "along c": 2.15}, "birefringence_at_long_wavelengths": 0.207, "birefringence_at_589_nm": 0.238, "abbe_number": 17, "onset_of_direct_absorption_at_1_per_μm_eV": 3.26, "onset_above_band_gap_eV": 0.23, "onset_of_direct_absorption_at_10_per_μm_eV": 3.49, "direct_absorption_at_589_nm_per_μm": 0, "efficiency_of_an_ideal_solar_cell_0.5_μm_thick_by_direct_absorption_percent": 2.4}, "structure": {"cell": {"a": 6.851, "b": 20.105, "c": 7.018}, "sites": [["Cs", "4d", 0.1031, 0.1642, 0.25], ["Cs", "4d", 0.293, 0.4854, 0.25], ["Au", "4c", 0.6092, 0.25, 0], ["P", "4d", 0.2244, 0.8868, 0.25], ["S", "4d", 0.0319, 0.3382, 0.25], ["S", "4d", 0.2041, 0.9871, 0.25], ["S", "8e", 0.3873, 0.6359, 0.5056]], "relaxed_in": "r²SCAN+rVV10", "starting_structure": "a calculated one from the Materials Project"}, "ground_state": {"method": "r²SCAN+rVV10", "program": "dft", "energy_above_hull_meV_per_atom": 0, "magnetic_order": "none"}, "notes_on_the_results": {"notes": ["Every transition is moved up by 0.72 eV, which makes the least direct gap 3.03 eV, as in HSE06. That is also its band gap.", "The transition across r²SCAN+rVV10's least direct gap, at the zone-boundary point k = (0.5, 0, 0), is forbidden or nearly so: its Kane energy 2|p|²/m is under 0.01 eV. The first transition at that point whose mean Kane energy is 1 eV or more lies 0.36 eV higher.", "Some polarisation reaches 1 per μm at 3.20 eV, and at 3.99 eV all of them do, a spread of 0.80 eV. By axis, it is first reached at 3.99 eV along a, 3.62 eV along b and 3.20 eV along c.", "Up to 10 eV, the mean ε₂, smoothed by 0.1 eV, has peaks of 0.95 at 3.5 eV, 5.5 at 6.7 eV, 4.9 at 8.6 eV and 4.7 at 9.3 eV.", "Sunlight (AM1.5G) offers 1.7 mA/cm² above the band gap of 3.03 eV, of which a film 500 nm thick on a mirror, with no reflection at its front, absorbs 1.0. With only the radiative loss of a perfect absorber with that gap, a film's efficiency would be 2.4%.", "Spin–orbit coupling, which is left out, narrows the least direct gap by 0.06 eV, and may move the onsets by as much."]}, "run_times": {"this_property": ["HSE06 single point with band energies (32 atoms, 9 k-points, bands at 7 k-points): 45 s on 32 vCPUs (AMD EPYC).", "r²SCAN+rVV10 single point with independent-particle optics (32 atoms, 18 k-points, 300 bands, k·p interpolation between the k-points): 75 s on 16 vCPUs (AMD EPYC).", "r²SCAN+rVV10 single point with independent-particle optics (32 atoms, 18 k-points, 1 k-point for the optics, 60 empty bands): 38 s on 16 vCPUs (AMD EPYC).", "Together these used 54 vCPU-minutes."]}}